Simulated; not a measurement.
{"formula": "YNiIn", "space_group": "Pnma", "property": "optical response and colour of a metal", "method": {"name": "r²SCAN", "program": "dft", "known_error": "In our tests on 21 metals, its reflectance near 633 nm missed the measured one by 4 percentage points in the median, but by 19 to 28 in copper, TiN and AuAl₂, and in an earlier test by 38 in VN."}, "notes": ["The spectrum is that of independent particles, without local fields or spin–orbit coupling. The free electrons' damping isn't calculated, but taken as 0.1 eV. The transitions between bands are smeared by 0.1 eV, and their lifetimes, which would smooth peaks and dips, are left out.", "A reflectance is a flat surface's at normal incidence, and the colour is that of its mirror reflection in daylight. They and ε are means over polarisations. The film is free-standing and has that mean ε, and the sunlight is AM1.5G. The sphere is far smaller than the wavelength, and a value for a range is a mean over photon energy.", "The lowest plasmon is taken as the first energy at which ε₁ rises through zero with an ε₂ under 2, or under 5 if that zero is sharp. The strongest peak of energy loss can lie far higher. Over 8 eV ε₁ often grazes zero, so the plasmon can be many eV wide, and another zero could have counted. Its energy hasn't been tested against measurement."], "caution": "The crystal's structure or ground state is in some doubt; see the notes after the results.", "structure": {"cell": {"a": 6.897, "b": 4.386, "c": 7.978}, "sites": [["Y", "4c", 0.0304, 0.25, 0.1797], ["Ni", "4c", 0.2606, 0.25, 0.8821], ["In", "4c", 0.1517, 0.25, 0.5634]], "relaxed_in": "r²SCAN", "starting_structure": "a calculated one from the Alexandria database"}, "values": {"unscreened_plasma_energy_of_free_electrons_eV": 3.41, "least_unscreened_plasma_energy_over_polarisations_eV": 2.8, "polarisation_of_plasmon_and_onset": "along b", "lowest_plasmon_eV": 12.97, "interband_onset_eV": null, "reflectance_percent": {"450 nm": 52, "550 nm": 55, "633 nm": 58, "650 nm": 58}, "permittivity_at_633_nm": {"ε1": -3.6, "ε2": 21}, "interband_ε2": {"0.5 eV": 58, "0.75 eV": 51, "1 eV": 37, "1.25 eV": 29, "1.5 eV": 20, "2 eV": 20, "3 eV": 11, "5 eV": 6.0}, "plasmonic_quality_−ε1/ε2_at_633_nm": 0.17, "colour_CIELAB": {"L*": 79, "a*": 1, "b*": 3, "C*": 3}, "sunlight_absorbed_by_an_opaque_piece_percent": 41, "daylight_through_a_10_nm_film_percent": 25, "width_of_hyperbolic_range_eV": 0.0, "absorption_of_a_small_sphere_in_water_um2_per_um3": {"400 to 700 nm": 18, "700 to 1350 nm": 5.4}, "mean_interband_ε2_from_800_to_2500_nm": 38}, "ground_state": {"method": "r²SCAN", "program": "dft", "energy_above_hull_meV_per_atom": 19, "magnetic_order": "none"}, "notes_on_the_results": {"notes": ["The free electrons' plasma energy is 3.41 eV (3.6 along a, 3.7 along b and 2.8 along c). The plasmon is given for light polarised along b, where the crystal conducts best. That polarisation's ε₁ first rises through zero at 1.67 eV, but with an ε₂ of 15 that is too damped to count as a plasmon. The lowest zero that is sharp, or has little loss, is the plasmon at 12.97 eV.", "For light polarised along b, the ε₂ of the transitions between bands is already over 1 at 0.3 eV, the lowest energy that is looked at, so no onset is given. A clear window, in which it stays under 1 just above the plasmon, is looked for only where the plasmon lies under 5 eV.", "At 633 nm, depending on the polarisation, it reflects 59% along a, 54% along b and 61% along c, a contrast of 7 points.", "The absorption of a small sphere of it in water has no strong, clear peak between 0.5 and 5 eV, but rises to 83 μm² per μm³ by 5 eV. The sphere's plasmon needs ε₁ near −3.5 and a small ε₂.", "From 0.49 eV to 1.85 eV, ε₁ is negative for one polarisation and positive for another, and that is the widest of several such stretches. But to count as hyperbolic it has to be larger in size than ε₂ in both, and no such range is 0.05 eV wide. Within that stretch it comes nearest at 1.54 eV, where ε is −11 + 20i along a, −5.1 + 15i along b and 12 + 25i along c.", "The remaining notes are on the crystal's structure and ground state.", "Another structure of this formula, one from the Materials Project in space group P-62m, lies 16 meV per atom below the crystal."]}, "run_times": {"this_property": ["r²SCAN single point with independent-particle optics (12 atoms, 240 k-points, 60-point k-mesh for the optics, 196 bands, k·p interpolation between the k-points): 3.0 min on 4 vCPUs (Intel Xeon)."]}}